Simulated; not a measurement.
{"material": "amorphous SiO₂/largely crystalline HfO₂ with an oxide layer of 50% Al and 50% Ce, at 10.9×10¹⁴ cations/cm²", "family": "thinner and thicker dipole layers between amorphous silica and largely crystalline hafnia", "design": {"dopant": "Al", "codopant": "Ce", "share": 50, "cations": 12}, "added_cations_1e14_per_cm2": {"Al": 5.44, "Ce": 5.44}, "method": "Learned potentials made this structure. NEP89 quenched the two films, and PET-MAD relaxed them, and then, with every mass set to 25 u, melted the middle of the stack at 5000 K, held it at 3200 K for 4.5 ps, cooled it to 1400 K in 9 ps and then to 100 K, and relaxed it. r²SCAN at 500 eV (PAW, Γ point, dipole correction) then relaxed it for up to 12 steps, towards 0.12 eV/Å. Atoms tagged 0 stayed where the potentials put them, and those tagged 2 moved as one body. The undoped stacks' and crystalline oxides' values were calculated beforehand in the DFT code, with the same PAW files. A threshold shift is the vacuum step of a blank, which is the same stack with a layer of HfO₂, less this stack's. The blank's layer has as many cations as this one. What HSE06 adds to the blank is taken from a blank with eight. No cell was tested for whether bonds still join the silica to the hafnia.", "check_against_measurements": "At this dose the method failed its check. With La, Al and Y, mean shifts from the blank were 0.37 V off, where predicting no shift gives 0.29, though the three came out in the measured order. From the stack with no layer, which wasn't the check's zero, they were 0.20 V off. The measured values were interpolated or scaled from other doses, and the other elements and quantities are unchecked at this one. Measured with Al alone, in other stacks: +40 mV for each 10¹⁴/cm² (Suarez-Segovia et al., IEEE Electron Device Letters), and +0.12 V for 0.56 nm of its oxide (Zheng et al., IEEE Transactions on Electron Devices, 2022). No measured shift was compared for Ce.", "limits": "There is no silicon channel, gate metal or fixed charge, and the layer was put at the interface by hand. The potentials have no explicit long-range electrostatics. PET-MAD's energies favour large dipoles more than r²SCAN's do, so it probably exaggerates differences between layers. The slab's free faces can set its gap. The melt's height is fixed by an assumed volume for each oxide, which the added thickness mostly repeats.", "note": "This is one small glass. Its step scatters from glass to glass by 0.6 to 1.2 V, depending on the layer, so only the mean of many is a prediction. A state's shares are as the DFT code divides it among the atoms, and another division would give other shares.", "zero_of_the_shifts": "The blank only adds HfO₂ to HfO₂, which should shift nothing, yet its vacuum step lies 0.41 ± 0.05 V from that of the stack with no layer, for an unknown cause. So the zero of these shifts is unsure by about that much, and those from the blank were mostly more negative than the measured ones.", "threshold_shift_of_all_cells_V": {"mean": -0.475, "standard_error": 0.065, "cells": 122, "mean_from_the_stack_with_no_layer": -0.058}, "r2SCAN": {"vacuum_step_hafnia_less_silica_eV": -1.322, "slab_gap_eV": 1.277, "highest_filled_state_shares": {"Si": 0.0, "O": 0.95, "Hf": 0.04, "Ce": 0.0, "Al": 0.0}, "lowest_empty_state_shares": {"Si": 0.0, "O": 0.04, "Hf": 0.0, "Ce": 0.96, "Al": 0.0}, "threshold_shift_V": -0.53, "largest_force_left_eV_per_angstrom": 0.075, "dopants": {"Al": {"effective_coordination_number": 3.95, "oxygen_bond_angstrom": 1.776, "share_of_its_oxygens_on_Si": 0.38, "share_of_its_oxygens_on_Hf": 0.38}, "Ce": {"effective_coordination_number": 5.12, "oxygen_bond_angstrom": 2.243, "share_of_its_oxygens_on_Si": 0.25, "share_of_its_oxygens_on_Hf": 0.54}}, "Si_O_Si_bridges": 41, "oxygens_on_one_Si": 14, "O_O_bonds": 0}, "structure_from_the_learned_potentials": {"cell_angstrom": [10.5, 10.5, 30.0], "elements": "Si O O O O O O Si O Si O O Si O Si Si O O O O O O O Si O Si Si Si O Si O O Si O Si O O O Si Si O O O O O O Si Si O O O O O O Si Si O O O O O Si Si O O O O Si O Si O Si Hf O O Hf O O Hf Hf Hf O O Hf O O Hf O O O O O O Hf Hf O O Hf O O O O O O O O Hf O O Hf O O Hf Hf O O Hf O O O O O O Hf O Hf O O O Hf O O O Hf Hf Hf Hf O O O O O Hf Hf Ce O O O O O Ce O O Ce Al O O Al Al Al O O Al O O O Ce O O O Ce O O Al O Ce O", "tags": "111010101010111010011001010101100011111010010110000111001101001101000001211112221112221121212212111211121112221221221211222121111212212121212222111111111111111111111111111111111", "positions_angstrom": [[8.599, 3.793, 11.425], [2.531, 10.094, 11.672], [0.334, 7.105, 14.207], [4.388, 4.452, 6.029], [0.943, 9.696, 13.983], [7.135, 4.186, 5.962], [8.323, 4.581, 12.801], [8.097, 5.47, 6.337], [8.209, 2.203, 11.621], [2.338, 1.19, 5.773], [6.357, 1.548, 9.755], [5.652, 2.505, 7.406], [5.5, 7.506, 9.609], [6.873, 6.63, 9.85], [10.308, 8.565, 13.695], [0.326, 8.301, 8.398], [8.118, 9.644, 11.136], [5.387, 7.601, 8.007], [7.51, 8.94, 6.94], [6.171, 0.421, 12.08], [1.898, 5.32, 10.155], [2.685, 3.723, 7.741], [7.8, 0.941, 7.531], [1.099, 3.948, 10.559], [9.202, 10.196, 5.385], [6.63, 1.788, 11.357], [0.176, 9.542, 5.716], [4.654, 0.082, 15.67], [9.549, 5.746, 5.636], [4.924, 4.169, 12.713], [10.092, 8.362, 12.11], [5.148, 8.707, 5.745], [6.307, 1.23, 8.178], [0.181, 9.492, 7.33], [1.807, 10.303, 10.245], [5.551, 5.415, 13.479], [9.639, 8.26, 9.492], [4.113, 6.892, 10.154], [7.303, 5.278, 9.061], [5.132, 10.328, 6.001], [10.085, 4.219, 11.022], [1.743, 5.409, 5.801], [5.978, 4.854, 8.243], [7.433, 6.231, 15.224], [0.517, 6.892, 7.608], [2.632, 1.133, 9.621], [3.133, 5.942, 11.022], [0.481, 6.482, 6.034], [0.49, 7.967, 5.248], [2.345, 2.781, 5.316], [3.814, 0.568, 5.456], [5.749, 8.944, 10.301], [1.655, 8.932, 9.274], [1.849, 3.261, 11.782], [2.765, 4.144, 6.171], [6.256, 7.944, 6.676], [7.653, 4.206, 10.186], [6.281, 8.373, 12.817], [8.501, 5.274, 7.913], [5.802, 2.96, 12.107], [6.557, 0.323, 5.338], [7.849, 10.387, 6.269], [6.578, 9.411, 11.623], [1.454, 4.67, 18.796], [1.267, 0.123, 5.144], [0.992, 2.974, 9.279], [5.297, 0.058, 7.627], [2.272, 2.344, 8.486], [1.971, 1.234, 7.357], [5.749, 4.013, 6.852], [7.004, 6.656, 6.057], [9.633, 9.23, 10.818], [9.949, 2.147, 24.421], [4.246, 8.748, 19.094], [5.848, 4.09, 16.423], [0.739, 5.419, 20.618], [9.972, 0.478, 21.204], [3.551, 3.896, 24.848], [2.109, 7.395, 23.326], [4.7, 5.644, 24.414], [3.483, 0.295, 18.968], [4.015, 5.732, 19.157], [7.098, 4.026, 21.225], [9.947, 5.646, 24.43], [5.949, 5.645, 22.829], [5.991, 0.394, 24.795], [0.727, 2.056, 20.668], [2.004, 3.826, 21.143], [8.8, 7.398, 24.856], [7.426, 10.498, 18.033], [8.803, 0.403, 24.856], [2.008, 0.374, 21.217], [8.8, 3.895, 24.851], [4.698, 9.142, 24.42], [0.712, 9.325, 20.743], [0.699, 9.14, 22.844], [6.753, 5.609, 19.164], [7.955, 9.438, 16.351], [4.695, 0.346, 20.624], [0.742, 3.898, 24.794], [6.85, 7.471, 21.111], [3.797, 0.001, 17.043], [4.826, 2.148, 18.77], [3.227, 9.143, 23.032], [9.95, 3.704, 20.724], [5.972, 9.571, 15.695], [3.342, 3.757, 19.142], [8.478, 2.148, 23.032], [0.743, 0.396, 24.794], [7.364, 7.397, 23.323], [10.041, 1.473, 18.897], [3.551, 7.394, 24.847], [9.95, 9.146, 24.431], [6.793, 5.875, 17.124], [8.478, 9.149, 23.045], [3.223, 5.645, 23.031], [8.534, 0.285, 19.751], [0.706, 2.146, 22.839], [1.544, 9.922, 18.848], [7.149, 0.37, 21.187], [0.697, 5.649, 22.842], [3.23, 2.144, 23.038], [5.992, 3.901, 24.795], [5.838, 2.102, 20.663], [3.552, 0.393, 24.85], [5.487, 5.711, 20.773], [4.072, 4.678, 11.456], [5.158, 1.669, 15.689], [5.129, 6.94, 16.98], [7.365, 0.398, 23.328], [8.199, 4.096, 17.591], [8.476, 5.648, 23.041], [5.991, 7.391, 24.79], [8.34, 4.342, 19.623], [7.362, 3.898, 23.322], [5.352, 8.803, 20.881], [4.698, 2.145, 24.427], [9.582, 9.012, 19.589], [5.952, 2.151, 22.844], [4.627, 3.783, 20.757], [0.741, 7.397, 24.804], [5.952, 9.141, 22.837], [2.113, 3.894, 23.322], [2.114, 0.394, 23.323], [6.985, 2.219, 17.192], [3.923, 3.48, 13.926], [9.013, 9.162, 14.488], [9.644, 5.972, 19.514], [2.196, 2.001, 19.153], [10.315, 5.658, 16.519], [5.256, 7.367, 14.412], [4.299, 7.271, 21.337], [1.341, 7.376, 20.977], [10.46, 7.507, 17.858], [3.766, 7.244, 18.17], [3.804, 10.169, 14.36], [3.32, 6.968, 14.847], [0.483, 0.412, 17.815], [2.413, 0.012, 13.351], [4.429, 3.313, 15.707], [1.726, 1.612, 13.866], [8.189, 1.034, 15.748], [1.963, 6.349, 13.942], [3.153, 3.651, 16.89], [10.014, 9.736, 16.9], [2.006, 7.327, 17.772], [9.225, 5.292, 14.549], [1.499, 4.659, 14.337], [2.534, 6.638, 12.33], [0.874, 1.548, 16.534], [0.928, 3.834, 16.768], [7.503, 2.287, 19.425], [9.864, 3.224, 15.119], [2.152, 3.26, 13.448], [8.176, 7.641, 17.272], [10.139, 1.063, 14.811], [0.164, 10.489, 10.597]]}, "structure_after_r2SCAN": {"cell_angstrom": [10.5, 10.5, 30.0], "elements": "Si O O O O O O Si O Si O O Si O Si Si O O O O O O O Si O Si Si Si O Si O O Si O Si O O O Si Si O O O O O O Si Si O O O O O O Si Si O O O O O Si Si O O O O Si O Si O Si Hf O O Hf O O Hf Hf Hf O O Hf O O Hf O O O O O O Hf Hf O O Hf O O O O O O O O Hf O O Hf O O Hf Hf O O Hf O O O O O O Hf O Hf O O O Hf O O O Hf Hf Hf Hf O O O O O Hf Hf Ce O O O O O Ce O O Ce Al O O Al Al Al O O Al O O O Ce O O O Ce O O Al O Ce O", "tags": "111010101010111010011001010101100011111010010110000111001101001101000001211112221112221121212212111211121112221221221211222121111212212121212222111111111111111111111111111111111", "positions_angstrom": [[8.633, 3.706, 11.336], [2.724, 9.969, 11.568], [0.571, 6.91, 14.158], [4.388, 4.452, 6.029], [1.197, 9.49, 13.885], [7.135, 4.186, 5.962], [8.349, 4.327, 12.795], [8.097, 5.47, 6.337], [8.352, 2.087, 11.44], [2.338, 1.19, 5.773], [6.358, 1.462, 9.756], [5.652, 2.505, 7.406], [5.569, 7.479, 9.602], [6.945, 6.615, 9.83], [10.562, 8.358, 13.609], [0.326, 8.301, 8.398], [8.267, 9.564, 11.219], [5.387, 7.601, 8.007], [7.51, 8.94, 6.94], [6.322, 0.323, 12.102], [1.963, 5.29, 10.176], [2.685, 3.723, 7.741], [7.8, 0.941, 7.531], [1.089, 3.96, 10.549], [9.202, 10.196, 5.385], [6.763, 1.659, 11.316], [0.176, 9.542, 5.716], [4.919, -0.2, 15.518], [9.549, 5.746, 5.636], [5.058, 4.033, 12.599], [10.299, 8.174, 12.031], [5.148, 8.707, 5.745], [6.307, 1.23, 8.178], [0.181, 9.492, 7.33], [1.898, 10.258, 10.214], [5.655, 5.318, 13.311], [9.655, 8.244, 9.488], [4.23, 6.796, 10.186], [7.316, 5.25, 9.051], [5.132, 10.328, 6.001], [10.064, 4.321, 10.935], [1.743, 5.409, 5.801], [5.978, 4.854, 8.243], [7.686, 5.913, 15.073], [0.517, 6.892, 7.608], [2.654, 1.141, 9.622], [3.265, 5.803, 11.011], [0.481, 6.482, 6.034], [0.49, 7.967, 5.248], [2.345, 2.781, 5.316], [3.814, 0.568, 5.456], [5.852, 8.903, 10.313], [1.684, 8.912, 9.232], [1.724, 3.259, 11.833], [2.765, 4.144, 6.171], [6.256, 7.944, 6.676], [7.628, 4.152, 10.163], [6.464, 8.231, 12.787], [8.501, 5.274, 7.913], [5.986, 2.848, 12.071], [6.557, 0.323, 5.338], [7.849, 10.387, 6.269], [6.714, 9.31, 11.632], [1.774, 4.242, 18.636], [1.267, 0.123, 5.144], [0.992, 2.968, 9.287], [5.297, 0.058, 7.627], [2.272, 2.344, 8.486], [1.971, 1.234, 7.357], [5.749, 4.013, 6.852], [7.004, 6.656, 6.057], [9.76, 9.145, 10.842], [10.303, 1.728, 24.255], [4.53, 8.359, 18.942], [6.13, 3.789, 16.253], [1.065, 5.015, 20.457], [10.321, 0.065, 21.056], [3.905, 3.477, 24.681], [2.462, 6.976, 23.16], [5.053, 5.225, 24.247], [3.792, -0.118, 18.834], [4.33, 5.328, 19.006], [7.449, 3.629, 21.061], [10.301, 5.227, 24.263], [6.303, 5.226, 22.662], [6.345, -0.025, 24.629], [1.073, 1.661, 20.513], [2.345, 3.426, 20.969], [9.153, 6.979, 24.69], [7.71, 10.149, 17.919], [9.156, -0.016, 24.689], [2.367, -0.055, 21.03], [9.154, 3.476, 24.685], [5.052, 8.723, 24.253], [1.055, 8.92, 20.584], [1.052, 8.721, 22.678], [7.079, 5.196, 18.998], [8.235, 9.138, 16.239], [5.048, -0.034, 20.446], [1.096, 3.479, 24.628], [7.189, 7.06, 20.917], [4.068, -0.305, 16.886], [5.208, 1.785, 18.584], [3.58, 8.724, 22.866], [10.29, 3.306, 20.559], [6.245, 9.304, 15.576], [3.687, 3.35, 18.993], [8.832, 1.729, 22.866], [1.096, -0.022, 24.628], [7.718, 6.978, 23.156], [10.387, 1.102, 18.774], [3.904, 6.976, 24.68], [10.304, 8.727, 24.265], [7.084, 5.538, 16.982], [8.831, 8.73, 22.878], [3.577, 5.226, 22.864], [8.888, -0.101, 19.606], [1.059, 1.726, 22.672], [1.841, 9.527, 18.657], [7.493, -0.05, 21.022], [1.051, 5.23, 22.676], [3.583, 1.725, 22.871], [6.346, 3.482, 24.628], [6.189, 1.7, 20.514], [3.905, -0.026, 24.684], [5.823, 5.311, 20.621], [4.139, 4.452, 11.347], [5.415, 1.379, 15.495], [5.432, 6.6, 16.865], [7.719, -0.021, 23.161], [8.493, 3.683, 17.422], [8.83, 5.229, 22.875], [6.344, 6.972, 24.624], [8.675, 3.935, 19.462], [7.716, 3.479, 23.156], [5.712, 8.41, 20.719], [5.052, 1.726, 24.26], [9.906, 8.604, 19.441], [6.306, 1.732, 22.677], [4.969, 3.369, 20.601], [1.095, 6.978, 24.638], [6.306, 8.722, 22.671], [2.467, 3.475, 23.155], [2.468, -0.025, 23.157], [7.213, 1.881, 17.095], [4.121, 3.302, 13.82], [9.252, 8.931, 14.375], [9.984, 5.571, 19.332], [2.548, 1.596, 19.004], [10.503, 5.334, 16.391], [5.446, 7.185, 14.368], [4.651, 6.879, 21.165], [1.657, 6.967, 20.776], [10.725, 7.182, 17.724], [4.05, 6.846, 18.047], [4.071, 9.861, 14.216], [3.504, 6.855, 14.923], [0.808, 0.077, 17.655], [2.67, -0.193, 13.258], [4.71, 3.017, 15.548], [2.039, 1.412, 13.78], [8.461, 0.759, 15.657], [2.212, 6.175, 13.996], [3.452, 3.296, 16.75], [10.286, 9.416, 16.784], [2.292, 6.885, 17.648], [9.478, 5.05, 14.389], [1.791, 4.477, 14.391], [2.778, 6.448, 12.39], [1.108, 1.272, 16.398], [1.243, 3.574, 16.628], [7.856, 1.896, 19.287], [10.188, 2.975, 14.879], [2.339, 3.09, 13.397], [8.439, 7.318, 17.104], [10.377, 0.846, 14.674], [0.276, 10.422, 10.677]]}, "run_times": ["melt and quench of 2 cells with the learned potential PET-MAD, 64 runs (177 atoms): 2,208 to 4,843 s each on 4 vCPUs (AMD EPYC, Intel Xeon).", "r²SCAN relaxation, 127 runs (177 atoms): 506 to 12,526 s each on 16 vCPUs (AMD EPYC, Intel Xeon).", "HSE06 single point, 4 runs (177 atoms): 598 to 713 s each on 16 vCPUs (AMD EPYC).", "r²SCAN relaxation, with no result as it passed its time limit: 21,604 s on 16 vCPUs (AMD EPYC)."]}